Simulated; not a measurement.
{"formula": "PtIn10S10", "space_group": "Pbam", "property": "Bader charges", "method": {"name": "r²SCAN+rVV10, with Bader's analysis of the density", "program": "our DFT code", "known_error": "In our tests on over 100 crystals, our DFT code's and VASP's mean charges of an element differed by 0.01 e in the median, and by about 0.3 e at most, in perchlorates, where our DFT code's match a calculation with all the electrons."}, "notes": ["Sites are numbered by element in the order of the structure's list, and are given only where an element's atoms differ by 0.05 e or more.", "A Bader charge is not an oxidation state: in a salt it's usually smaller, and in an alloy it also counts how the atoms share the space.", "Our own script averages the atoms' charges, and gives any maximum of the density on a bond between two like atoms of a non-metal or metalloid to those atoms.", "The values leave out spin–orbit coupling."], "caution": "The crystal's structure or ground state is in some doubt; see the notes after the results.", "structure": {"cell": {"a": 11.43, "b": 11.96, "c": 7.361}, "sites": [["Pt", "2a", 0, 0, 0], ["In", "4f", 0, 0.5, 0.2681], ["In", "4g", 0.1666, 0.1517, 0], ["In", "4h", 0.1419, 0.2197, 0.5], ["In", "8i", 0.1248, 0.9061, 0.2503], ["S", "4g", 0.1107, 0.6093, 0], ["S", "4h", 0.0752, 0.7671, 0.5], ["S", "4h", 0.2213, 0.0331, 0.5], ["S", "8i", 0.1678, 0.3244, 0.2193]], "relaxed_in": "r²SCAN+rVV10", "starting_structure": "a calculated one from the Open Quantum Materials Database"}, "values": {"mean_charges_e": {"Pt": -1.29, "In": 1.1, "S": -0.97}, "charges_of_unlike_sites_e": {"In1": 1.04, "In2": 1.04, "In3": 1.33, "In4": 1.04, "S1": -0.96, "S2": -0.99, "S3": -1.01, "S4": -0.95}, "mean_basin_volumes_Å3": {"Pt": 26.9, "In": 20.1, "S": 27.6}}, "ground_state": {"method": "r²SCAN+rVV10", "program": "our DFT code", "energy_above_hull_meV_per_atom": 28, "magnetic_order": "none"}, "notes_on_the_results": {"notes": ["The remaining notes are on the crystal's structure and ground state.", "The ground state's band edges weren't searched for again with spin–orbit coupling, so its gap with that may be too wide.", "In r²SCAN+rVV10, a gap as narrow as this crystal's is often half the real one, or less."]}, "run_times": {"this_property": ["Our DFT code, r²SCAN+rVV10 single point with Bader charges (42 atoms, 54 k-points): 60 s on 16 vCPUs (Intel Xeon)."]}}